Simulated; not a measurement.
{"formula": "CsNa2MnO4", "space_group": "I-42m", "property": "orbital make-up of the electronic states", "method": {"name": "r²SCAN+U (U = 1.7 eV on Mn), with Löwdin's projections of the states", "program": "our DFT code", "known_error": "In our tests on eleven compounds of Cr to Ni, VASP's U, which acts on other orbitals than our DFT code's, gave the d states 1 to 9 points more of the valence edge, in one made the lowest empty state another band's, and moved the d states' centre up by up to 0.4 eV and the anion's p down by up to 0.6 in the five where those were compared, while another choice of orbitals often changes a share by 10 to 60% of itself."}, "notes": ["Our DFT code projects the states on free atoms' orbitals, made orthogonal by Löwdin's method, and our own script averages over energy, so counts and shares are approximate.", "A shell's centre is the mean energy of the middle 80% of its filled states, over all its element's atoms, and its marks are the means around their 10% and 90% points. Its count includes its share of the bonds, so a formally empty shell has one too.", "What a shell has below the lowest energy that is counted, as in the 2s bands of N, O and F, is left out, so its count can be short.", "Energies are from the valence-band top, and states are counted down to −12 eV, or −17 for Cs 5p. A shell may have gaps between its marks, so its centre is a mean and needn't be a level. Weight in a distant band can pull a mark far out, and the centre too.", "The U lowers the filled states of the shell that it acts on and raises the empty ones, so these figures depend on its size.", "The shares of the highest filled and the lowest empty state are means over any states that are degenerate with them. Those within 0.3 eV can differ, since a flatter band nearby can outweigh that state.", "The rest of the states lies in shells that aren't named, such as most elements' outer s, or in no orbital, as between the atoms. Most metals' empty p shells aren't projected on, so their neighbours' counts and shares take in part of that weight.", "The empty d shell of Cs isn't projected on, so the other atoms' shares take in part of that weight.", "These states are calculated without spin–orbit coupling, which would split Cs 5p.", "The remaining notes are on the crystal's structure and ground state.", "In our tests on oxides, the gap in r²SCAN with a U missed measured ones by 0.5 eV on average, and was about as often too wide as too narrow.", "r²SCAN+U can choose the wrong magnetic order, or give one to a crystal that really has none."], "caution": "The crystal's structure or ground state is in some doubt; see the notes after the results.", "values": {"filled_shells": {"Cs 5p": {"electrons_per_atom": 5.9, "centre_eV": -7.66, "lower_mark_eV": -7.8, "upper_mark_eV": -6.3}, "Mn 3d": {"electrons_per_atom": 4.8, "centre_eV": -4.34, "lower_mark_eV": -5.6, "upper_mark_eV": -1.1}, "O 2p": {"electrons_per_atom": 5.0, "centre_eV": -2.86, "lower_mark_eV": -4.7, "upper_mark_eV": -1.2}}, "shares_within_0.3_eV_of_the_valence_band_top_percent": {"O 2p": 64, "Mn 3d": 31, "the rest": 5}, "shares_within_0.3_eV_of_the_conduction_band_bottom_percent": {"Mn 3d": 50, "O 2p": 42, "the rest": 8}, "shares_of_the_highest_filled_state_percent": {"O 2p": 66, "Mn 3d": 29, "the rest": 4}, "shares_of_the_lowest_empty_state_percent": {"Mn 3d": 48, "O 2p": 40, "the rest": 11}}, "structure": {"cell": {"a": 5.861, "c": 7.684}, "sites": [["Cs", "2a", 0, 0, 0], ["Na", "4d", 0, 0.5, 0.25], ["Mn", "2b", 0, 0, 0.5], ["O", "8i", 0.1662, 0.1662, 0.3708]], "relaxed_in": "r²SCAN+U (U = 1.7 eV on Mn)", "starting_structure": "a calculated one, made by putting other elements into a structure from the Materials Project or the Crystallography Open Database and relaxing it with the learned potential PET-OMat"}, "ground_state": {"method": "r²SCAN+U", "program": "our DFT code", "energy_above_hull_meV_per_atom": 30, "magnetic_order": "antiferromagnetic"}, "notes_on_the_results": {"notes": ["The highest energy at which Cs 5p holds most of the states is −7.45 eV, and the next band begins 1.75 eV above that.", "The remaining notes are on the crystal's structure and ground state.", "The electrons with a U may settle in several states, and this is the lowest that a search found in this cell."]}, "run_times": {"this_property": ["Our DFT code, r²SCAN+U single point with density of states (16 atoms, 75 k-points, 700-point k-mesh for the density of states, spin-polarised): 63 s on 16 vCPUs (AMD EPYC)."]}}